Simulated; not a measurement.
{"series": "The intrinsic stacking fault on (1 1 1) in fcc Ir, by biaxial strain", "what_changes": "the biaxial strain", "about": "These values are gathered from the members' own records, and the series may have further members that aren't given here. A pair of members is compared in the methods that have both. The methods disagree on it if two put it in opposite orders, each by more than any stated margin, and it's otherwise too close to tell if one is within that margin. Signs are counted likewise. A percentage is null where the mean size is within the margin. Agreement between methods doesn't show that they're right.", "quantities": [{"quantity": "the fault's energy, in mJ/m²", "methods_and_checks": [{"for": ["−2% of biaxial strain", "+2% of biaxial strain"], "about": "r²SCAN relaxed a member in our DFT code, with plane waves and PAW, and any other functional is a single point on that structure, scaled to its own volume but for HSE06 and TASK. The strain lies in the fault's plane, and the crystal is free along the normal. Against measured intrinsic faults in eight fcc metals, three of them from compilations, the median error was 7% (11 mJ/m²) in r²SCAN, 9% in PBEsol and 21% in RPBE. Other stackings weren't checked, nor any hcp metal but Co. The effect of strain or of carriers hasn't been checked against measurements."}, {"for": ["none"], "about": "r²SCAN relaxed a member in our DFT code, with plane waves and PAW, and any other functional is a single point on that structure, scaled to its own volume but for HSE06 and TASK. Against measured intrinsic faults in eight fcc metals, three of them from compilations, the median error was 7% (11 mJ/m²) in r²SCAN, 9% in PBEsol and 21% in RPBE. Other stackings weren't checked, nor any hcp metal but Co."}], "members": [{"member": "−2% of biaxial strain", "r2SCAN": 449.0, "PBEsol": 401.0, "RPBE": 369.0, "LDA": 412.0}, {"member": "none", "r2SCAN": 437.0, "PBEsol": 387.0, "RPBE": 357.0, "LDA": 398.0, "r2SCAN in VASP": 439.0}, {"member": "+2% of biaxial strain", "r2SCAN": 382.0, "PBEsol": 332.0, "RPBE": 307.0, "LDA": 342.0}], "agreement": {"margin": 2.0, "all methods": {"on_each_member's_sign": {"agree": 3, "disagree": 0}, "on_each_pair's_order": {"agree": 3, "disagree": 0}}, "PBEsol against r2SCAN": {"on_each_member's_sign": {"agree": 3, "disagree": 0}, "on_each_pair's_order": {"agree": 3, "disagree": 0}, "mean_difference": -49.3, "mean_absolute_difference_as_percent_of_the_mean_size": 11.7, "mean_absolute_difference_in_changes_between_members_as_percent_of_their_mean_size": 3.0}, "RPBE against r2SCAN": {"on_each_member's_sign": {"agree": 3, "disagree": 0}, "on_each_pair's_order": {"agree": 3, "disagree": 0}, "mean_difference": -78.3, "mean_absolute_difference_as_percent_of_the_mean_size": 18.5, "mean_absolute_difference_in_changes_between_members_as_percent_of_their_mean_size": 7.5}, "LDA against r2SCAN": {"on_each_member's_sign": {"agree": 3, "disagree": 0}, "on_each_pair's_order": {"agree": 3, "disagree": 0}, "mean_difference": -38.7, "mean_absolute_difference_as_percent_of_the_mean_size": 9.1, "mean_absolute_difference_in_changes_between_members_as_percent_of_their_mean_size": 4.5}}}]}